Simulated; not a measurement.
{"formula": "La3GaI3", "space_group": "I4_132", "property": "plasma frequency and Fermi velocity", "method": {"name": "r²SCAN+rVV10", "program": "The DFT code and BoltzTraP2 26.3.1", "known_error": "In our tests on 28 metals, its plasma frequencies missed the measured ones by 13% in the median and were mostly too high, most of all in the magnets Fe and FeSn, at 1.7 and 2.6 times the measured."}, "notes": ["BoltzTraP2 interpolated the bands from 35 irreducible k-points. The sums over the Fermi surface are at 300 K, without spin–orbit coupling. The plasma frequency is Drude's, unscreened. All electrons are taken to have one mean free path λ, which isn't calculated. Correlations that make electrons heavier are left out."], "structure": {"cell": {"a": 12.711}, "sites": [["La", "24h", 0.125, 0.3875, 0.8625], ["Ga", "8b", 0.875, 0.875, 0.875], ["I", "24g", 0.125, 0.1152, 0.3652]], "relaxed_in": "r²SCAN+rVV10", "starting_structure": "a measured one from the Crystallography Open Database"}, "values": {"plasma_frequency_eV": 1.57, "rms_fermi_velocity_1e5_m_per_s": 2.71, "resistivity_times_mean_free_path_1e-16_ohm_m2": 57.8}, "ground_state": {"method": "r²SCAN+rVV10", "program": "dft", "energy_above_hull_meV_per_atom": 0, "magnetic_order": "none"}, "notes_on_the_results": {"notes": ["On their own k-mesh, these sums have 0.47 states per eV and atom at the Fermi level."]}, "run_times": {"this_property": ["r²SCAN+rVV10 single point with band energies, 5 runs (28 atoms, 4×4×4 k-mesh): from 23 s (bands at 10 k-points) to 7.1 min (bands at 320 k-points) on 16 vCPUs, summing to 15 min.", "BoltzTraP2, band interpolation and Boltzmann transport, 3 runs (28 atoms, 8 bands): from 2 s (10 irreducible k-points) to 2 s (35 irreducible k-points) on 4 vCPUs (Intel Xeon), summing to 6 s.", "Together these used 4.1 vCPU-hours."]}}